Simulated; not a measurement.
{"formula": "Sr2ZnIn", "space_group": "P4/mmm", "property": "orbital make-up of the electronic states", "method": {"name": "r²SCAN, with Löwdin's projections of the states", "program": "our DFT code", "known_error": "In our tests on 61 crystals, our DFT code and VASP agreed within 0.05 eV on a centre and 1 point on a share nine times in ten, but another choice of orbitals often changes a share by 10 to 60% of itself, and typically moves a centre by 0.1 eV, or by 0.3 for an early metal's d and 0.7 for a metal's p."}, "notes": ["Our DFT code projects the states on free atoms' orbitals, made orthogonal by Löwdin's method, and our own script averages over energy, so counts and shares are approximate.", "A shell's centre is the mean energy of the middle 80% of its filled states, over all its element's atoms, and its marks are the means around their 10% and 90% points. Its count includes its share of the bonds, so a formally empty shell has one too.", "In our tests against measurement (in arXiv:1505.05245 and arXiv:2007.11150), r²SCAN put the d states of Zn and Cd 1.6 to 3.2 eV too high.", "Energies are from the Fermi level, and states are counted down to −17 eV. A shell may have gaps between its marks, so its centre is a mean and needn't be a level. Weight in a distant band can pull a mark far out, and the centre too.", "Densities of states are of both spins, and are converged to about 5%, except beside narrow peaks and in dips. Those at the Fermi level are averaged over about 0.1 eV, so beside a steep edge they take in its tail.", "The rest of the states lies in shells that aren't named, such as most elements' outer s, or in no orbital, as between the atoms. Most metals' empty p shells aren't projected on, so their neighbours' counts and shares take in part of that weight.", "The empty d shell of Sr is projected on for the shares, and not for the counts.", "The d shell of Sr is wide enough to take in part of the neighbours' states, so its weight at the Fermi level can be too high.", "These states are calculated without spin–orbit coupling, which would split In 5p."], "structure": {"cell": {"a": 3.923, "c": 8.156}, "sites": [["Sr", "2g", 0, 0, 0.237], ["Zn", "1c", 0.5, 0.5, 0], ["In", "1d", 0.5, 0.5, 0.5]], "relaxed_in": "r²SCAN", "starting_structure": "a calculated one from the Alexandria database"}, "values": {"filled_shells": {"Zn 3d": {"electrons_per_atom": 10.0, "centre_eV": -7.11, "lower_mark_eV": -7.2, "upper_mark_eV": -7.1}, "In 5s": {"electrons_per_atom": 1.7, "centre_eV": -5.07, "lower_mark_eV": -6.2, "upper_mark_eV": -2.8}, "In 5p": {"electrons_per_atom": 2.9, "centre_eV": -1.08, "lower_mark_eV": -3.3, "upper_mark_eV": -0.2}}, "states_at_the_fermi_level_per_eV_per_atom": 0.63, "mean_states_per_eV_per_atom_in_ranges_from_the_fermi_level": {"−1.5 to 0 eV": 0.69, "−0.3 to 0 eV": 0.7, "0 to 0.3 eV": 0.51, "0 to 1.5 eV": 0.51}, "shares_at_the_fermi_level_percent": {"Sr 4d": 45, "In 5p": 36, "In 5s": 2, "the rest": 16}, "states_at_the_fermi_level_per_eV_per_atom_of_its_element": {"Sr 4d": 0.57, "Zn 3d": 0.005, "In 5s": 0.05, "In 5p": 0.91}}, "ground_state": {"method": "r²SCAN", "program": "our DFT code", "energy_above_hull_meV_per_atom": 41, "magnetic_order": "none"}, "notes_on_the_results": {"notes": ["Within 1.5 eV of the Fermi level the density of states, per eV and atom and averaged over about 0.1 eV, is highest (0.97) at −0.75 eV. It stays above half of that from −1.28 to +0.18 eV. Within 1.5 eV of the Fermi level it is lowest (0.36) at the lower end of that range.", "The remaining notes are on the crystal's structure and ground state.", "The crystal's relaxation began in space group Pmmm with 4 atoms in the primitive cell, and ended within 0.03 Å of the higher symmetry of space group P4/mmm."]}, "run_times": {"this_property": ["Our DFT code, r²SCAN single point with density of states, 2 runs (4 atoms, 405 k-points, 2,312-point k-mesh for the density of states): 35 to 36 s each on 4 vCPUs (Intel Xeon).", "Of these, the runs added for the analysis of the shells (methods run: r²SCAN) used 2.4 vCPU-minutes.", "Of these, the runs added for the analysis of the Fermi level (methods run: r²SCAN) used 2.3 vCPU-minutes.", "A calculation may also rest on runs that weren't added for it."]}}